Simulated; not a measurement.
{"formula": "MgCdO2", "space_group": "R-3m", "property": "dielectric response", "method": {"name": "r²SCAN perturbation theory, at 0 K", "program": "dft", "known_error": "In our tests against measurements, in r²SCAN, electronic permittivities of main-group and closed-shell compounds were typically 4% too high (65 crystals), and static ones under 20 were 4% off (85, mostly measured at room temperature)."}, "notes": ["The indices and the reflectance, at normal incidence, hold well below the gap and above the vibrations, and the polarisability is by Clausius and Mossotti's relation. A single permittivity is a mean over directions, and the single index and the reflectance follow from the mean electronic permittivity. The principal indices are listed lowest first, and the birefringence is their spread.", "Tensors have x along a and y in the plane of a and b, and a Born tensor is that of the atom at its site's listed position, with a row for each direction of the field.", "The listed frequencies are harmonic, at Γ and transverse, with each degenerate set given once. Stability away from Γ wasn't calculated.", "The remaining notes are on the crystal's structure and ground state.", "The gap of an oxide of Zn, Cd, In or tetravalent Sn in r²SCAN is often half the real one."], "values": {"static_permittivity": 14.4, "electronic_permittivity": 4.18, "ionic_permittivity": 10.2, "refractive_index": 2.04, "principal_refractive_indices": [2.033, 2.033, 2.068], "birefringence": 0.035, "reflectance_below_the_gap": 0.118, "electronic_polarisability_Å3_per_formula_unit": 5.49, "static_permittivity_tensor": [[14.9, 0, 0], [0, 14.9, 0], [0, 0, 13.5]], "electronic_permittivity_tensor": [[4.13, 0, 0], [0, 4.13, 0], [0, 0, 4.28]], "born_charges_e": [{"site": "Mg", "mean": 2.22, "tensor": [[2.1, 0, 0], [0, 2.1, 0], [0, 0, 2.45]]}, {"site": "Cd", "mean": 2.25, "tensor": [[2.35, 0, 0], [0, 2.35, 0], [0, 0, 2.04]]}, {"site": "O", "mean": -2.23, "tensor": [[-2.22, 0, 0], [0, -2.22, 0], [0, 0, -2.25]]}], "infrared_active_frequencies_cm-1": [161, 300, 318, 394], "permittivity_that_each_adds": [1.38, 2.12, 5.81, 0.94], "other_optical_frequencies_cm-1": [286, 517], "highest_polar_longitudinal_frequency_cm-1": 599}, "structure": {"cell": {"a": 3.139, "c": 15.717}, "sites": [["Mg", "3a", 0, 0, 0], ["Cd", "3b", 0, 0, 0.5], ["O", "6c", 0, 0, 0.2604]], "relaxed_in": "r²SCAN", "starting_structure": "a calculated one from the Open Quantum Materials Database"}, "ground_state": {"method": "r²SCAN", "program": "dft", "energy_above_hull_meV_per_atom": 59, "magnetic_order": "none"}, "notes_on_the_results": {"notes": ["Of the 10.2 that the ions add to the mean permittivity, 5.81 comes from the vibration at 318 cm⁻¹ (kinetic energy 58% O and 41% Mg), 2.12 from that at 300 cm⁻¹ (73% O and 26% Cd) and 1.38 from that at 161 cm⁻¹ (44% Mg, 32% Cd and 23% O). The polar vibrations' mean frequency, weighted by what each adds and taken over inverse squares, is 270 cm⁻¹.", "The lowest optical vibration's kinetic energy is 44% Mg, 32% Cd and 23% O, and the highest one's 100% O.", "The structure's symmetry forbids piezoelectricity."]}, "run_times": {"this_property": ["r²SCAN DFPT Γ-point phonons, permittivity and Born charges with their ground state (4 atoms, 432 k-points, further k-points of its own for the field's response): 20 s on 4 vCPUs (Intel Xeon 6975P-C)."]}}